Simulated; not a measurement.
{"formula": "YBiO3", "space_group": "C2/m", "property": "spin–orbit splittings at the band edges", "method": {"name": "r²SCAN with spin–orbit coupling", "program": "dft", "known_error": "In our tests on 11 semiconductors with no atom heavier than tellurium, r²SCAN's split-off energies were typically 5% under the measured ones (in Carrier and Wei, arXiv:cond-mat/0403409), while its gaps are usually too narrow, and its spin splittings have had only one test against measurement (Sakano et al., arXiv:1205.3005)."}, "notes": ["The bands, and so the gap, were made self-consistent with spin–orbit coupling, with no atom moved.", "The crystal has an inversion, which with time reversal keeps every level twofold, so no band's spins are split.", "Coordinates of k are in the reciprocal axes of the conventional cell.", "The remaining notes are on the crystal's structure and ground state.", "With spin–orbit coupling a gap in r²SCAN is usually too narrow, so it needn't be nearer the real one than the gap without."], "caution": "The crystal's structure or ground state is in some doubt; see the notes after the results.", "values": {"r²SCAN_gap_without_the_coupling_eV": 2.68, "r²SCAN_gap_with_the_coupling_eV": 2.48, "valence_top_at": "near k = (0.02, 0.44, 0)", "conduction_bottom_at": "near k = (0.54, 0, 0.44)", "valence_spin_splitting_meV": 0, "valence_spin_splitting_coefficient_α_eV_Å": 0, "conduction_spin_splitting_meV": 0, "conduction_spin_splitting_coefficient_α_eV_Å": 0}, "measured": ["Measured on YBiO3 (defective fluorite-type cubic, Fm-3m): smallest direct gap 3.6 eV (film, spectroscopic ellipsometry and optical transmission)."], "structure": {"cell": {"a": 12.012, "b": 4.039, "c": 6.728, "beta": 97.13}, "sites": [["Y", "4i", 0.1298, 0, 0.4111], ["Bi", "4i", 0.3681, 0, 0.1423], ["O", "4i", 0.052, 0, 0.7092], ["O", "4i", 0.1894, 0, 0.1058], ["O", "4i", 0.3304, 0, 0.466]], "relaxed_in": "r²SCAN", "starting_structure": "a calculated one from the Alexandria database"}, "ground_state": {"method": "r²SCAN", "program": "dft", "energy_above_hull_meV_per_atom": 74, "magnetic_order": "none"}, "notes_on_the_results": {"notes": ["Without the coupling, neither edge is a threefold level that lies clear of the other bands, so no split-off energy is given.", "The remaining notes are on the crystal's structure and ground state.", "Another structure of this formula, one built by analogy in space group C2/c, lies 23 meV per atom below the crystal.", "Without spin–orbit coupling, a wide gap in r²SCAN of an oxide of Bi is typically within about 10% of the measured edge of absorption."]}, "run_times": {"this_property": ["r²SCAN+SOC single point with band energies (10 atoms, 60 k-points, with a search for the band edges over many further k-points): 7 s on 16 vCPUs (AMD EPYC)."]}}